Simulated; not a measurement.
{"fragment": "CH2C(C)CH2", "formula": "C4H4", "face": "NiAl(100)", "about": "Part of a network of reactions for the thermal atomic layer deposition of NiAl on itself. The slab was cut from the crystal at rev-vdW-DF2's lattice (a = 2.881 Å), and is 8.6 Å thick, with its lowest 57% of atoms held and Al outermost. In rev-vdW-DF2 its surface energy is 26% above that of the lowest face that was tried, (110), at chemical potentials midway between those of the film's equilibria with its two neighbouring solids. In rev-vdW-DF2's tests of this slab with Cl, CO and an adatom, a finer k-mesh than the energies' moved an energy of adsorption by up to 0.02 eV (1.4%), a wider cell (where the site was the same) by 0.007 eV (0.4%), and more held layers by 0.03 eV (1.9%), where the percentages are of those energies' mean size.", "method": "Plane-wave PAW DFT. rev-vdW-DF2 made the structures and vibrations, from starts that learned potentials proposed, and r²SCAN+rVV10, optB88-vdW and RPBE are single points on those structures. optB88-vdW is close kin to rev-vdW-DF2, so their agreement shows little, and RPBE has no dispersion, so it binds large fragments too weakly. A star marks what is adsorbed. Each fragment is alone in its cell on a clean face, where a film that grows is crowded and rough. Energies are electronic, with no zero-point energy unless they say so. The slab is Al48Ni36, with its lowest 48 atoms held, in a cell of 1.00 nm² by 25 Å, with a dipole correction. Its k-mesh is 2×2 shifted for structures and 3×3 shifted for energies, which are extrapolated from a Gaussian smearing of 0.2 eV. Each energy had a search for lower electronic states. rev-vdW-DF2's also tested for a magnet, and the other methods have spin only where it found one. Free molecules and solids were relaxed in rev-vdW-DF2 too, in cells and meshes of their own, and each method has one cutoff for them and the slab. Atoms count as bonded within 1.22 times the sum of their covalent radii plus 0.1 Å, and hollows of different stacking aren't told apart. Wavenumbers are with the slab held still, so by the reduced mass the stretch of a bond to one of its atoms is too low, by up to about half where that atom is much the lighter.", "search": "The learned potential PET-MAD relaxed 112 starts, which were made by docking it at random sites. It then tried 64 changes to the lowest. Another learned potential relaxed 144 more starts. DFT relaxed 2 of the proposed structures.", "known_errors": ["Against 9 binding energies of H, O and small molecules on Ru, Rh and Ir, derived from measurements, the mean absolute error was 0.33 eV (29% of the mean size) in rev-vdW-DF2, 0.49 (43%) in r²SCAN+rVV10, 0.33 (29%) in optB88-vdW and 0.29 (25%) in RPBE. In rev-vdW-DF2, all of them were too strong. RPBE's error is mostly that of NH₃ and two alkanes, which it binds too weakly or not at all. In rev-vdW-DF2, 7 differences between them of over 0.2 eV (0.61 on average) were 25% off, and 100% had the right sign. So rev-vdW-DF2 missed our pass mark (0.2 eV and 25%, with differences under 50% off and 85% right in sign). Trends between faces are barely tested. No measured case had a halogen, a precursor or a large ligand, or was on Mo or a compound.", "A random 75 early fragments were searched again, about three times as hard and from another seed. In rev-vdW-DF2 that found a state over 0.1 eV lower (3% of a mean formation energy) in 6 of them, by at most 0.8 eV. The larger ones among them had had about 50 to 65 starts on PET-MAD, where later ones have 112."], "first_starts_that_became_something_else_on_PET-MAD": {"cyclo[C(CH2)CCH2]*": 3, "cyclo[C(C)CH2CH2]*": 1}, "formation_energy_eV": {"reaction": "4 CH4(g) → CH2C(C)CH2* + 6 H2(g)", "rev-vdW-DF2": 3.04, "r²SCAN+rVV10": 3.47, "optB88-vdW": 2.91, "RPBE": 4.31, "range": "1.40 eV, 41% of their mean size (0.56 eV without RPBE)", "signs": "agree"}, "in_rev-vdW-DF2": {"bonded": "C to 2 Al; C to 1 Al (×2)", "bonds_to_the_slab_Å": {"C1–Al(s)": [1.96, 1.96], "C3–Al(s)": [2.06], "C6–Al(s)": [2.06]}, "own_bonds_Å": {"C1–C2": 1.43, "C2–C3": 1.46, "C3–H4": 1.1, "C3–H5": 1.1, "C2–C6": 1.46, "C6–H7": 1.1, "C6–H8": 1.1}, "bader_charge_e": -2.64, "bader_charges_e": {"C1": -1.51, "C2": -0.06, "C3": -0.56, "H4": 0.01, "H5": 0.02, "C6": -0.57, "H7": 0.02, "H8": 0.01}, "work_function_eV": {"clean": 4.22, "with_it": 4.22}, "largest_move_of_a_slab_atom_Å": 0.15, "poses_and_their_eV_above_it_on_the_structures_mesh": [["C to 2 Al; C to 1 Al (×2)", 0.0], ["C to 3 Al; C to 1 Al (×3)", 1.14]], "structure_Å": "C1 0.00 0.00 1.12; C2 0.67 1.00 1.88; C3 0.01 2.28 2.11; H4 0.55 2.99 2.75; H5 -1.05 2.20 2.37; C6 2.10 0.89 2.11; H7 2.44 -0.12 2.37; H8 2.55 1.66 2.75; Al(s) -1.63 0.15 0.05; Al(s) 0.77 -1.45 0.05; Al(s) -0.04 2.70 0.10; Al(s) 2.50 1.00 0.10"}, "run_times": ["a search for a fragment's poses with the learned potential PET-MAD (92 atoms): 569 s on 16 vCPUs (Intel Xeon).", "relaxations with a learned potential, and not DFT (92 atoms): 26 s on one shared H100.", "rev-vdW-DF2 relaxation of a slab, 3 runs (84 to 92 atoms): 39 to 99 s each on 16 vCPUs (AMD EPYC, Intel Xeon).", "rev-vdW-DF2 single point on a slab, with a search for lower electronic states, 3 runs (84 to 92 atoms): 25 to 516 s each on 16 vCPUs (AMD EPYC, Intel Xeon).", "r²SCAN+rVV10 single point on a slab, with a search for lower electronic states, 2 runs (84 to 92 atoms): 179 to 214 s each on 16 vCPUs (Intel Xeon).", "optB88-vdW single point on a slab, with a search for lower electronic states, 2 runs (84 to 92 atoms): 37 to 62 s each on 16 vCPUs (AMD EPYC, Intel Xeon).", "RPBE single point on a slab, with a search for lower electronic states, 2 runs (84 to 92 atoms): 57 to 58 s each on 16 vCPUs (Intel Xeon).", "rev-vdW-DF2 force constants of an adsorbate by finite differences in the DFT code, 2 runs (92 atoms): 336 to 351 s each on 16 vCPUs (AMD EPYC)."]}